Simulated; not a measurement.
{"formula": "PbCdCoO4", "space_group": "Imma", "property": "orbital make-up of the electronic states", "method": {"name": "r²SCAN+U (U = 2.3 eV on Co), with Löwdin's projections of the states", "program": "our DFT code", "known_error": "In our tests on eleven compounds of Cr to Ni, VASP's U, which acts on other orbitals than our DFT code's, gave the d states 1 to 9 points more of the valence edge, in one made the lowest empty state another band's, and moved the d states' centre up by up to 0.4 eV and the anion's p down by up to 0.6 in the five where those were compared, while another choice of orbitals often changes a share by 10 to 60% of itself."}, "notes": ["Our DFT code projects the states on free atoms' orbitals, made orthogonal by Löwdin's method, and our own script averages over energy, so counts and shares are approximate.", "A shell's centre is the mean energy of the middle 80% of its filled states, over all its element's atoms, and its marks are the means around their 10% and 90% points. Its count includes its share of the bonds, so a formally empty shell has one too.", "What a shell has below the lowest energy that is counted, as in the 2s bands of N, O and F, is left out, so its count can be short.", "In our tests against measurement (in arXiv:1505.05245 and arXiv:2007.11150), r²SCAN put the d states of Zn and Cd 1.6 to 3.2 eV too high.", "Energies are from the valence-band top, and states are counted down to −12 eV, or −17 for Pb 6s and Cd 4d. A shell may have gaps between its marks, so its centre is a mean and needn't be a level. Weight in a distant band can pull a mark far out, and the centre too.", "The U lowers the filled states of the shell that it acts on and raises the empty ones, so these figures depend on its size.", "The shares of the highest filled and the lowest empty state are means over any states that are degenerate with them. Those within 0.3 eV can differ, since a flatter band nearby can outweigh that state.", "These states are calculated without spin–orbit coupling, which would split Pb 6p.", "The remaining notes are on the crystal's structure and ground state.", "In our tests on oxides, the gap in r²SCAN with a U missed measured ones by 0.5 eV on average, and was about as often too wide as too narrow.", "r²SCAN+U can choose the wrong magnetic order, or give one to a crystal that really has none."], "caution": "Some of these results are doubtful; see the notes after them.", "structure": {"cell": {"a": 6.287, "b": 6.616, "c": 9.096}, "sites": [["Pb", "4a", 0, 0, 0], ["Cd", "4e", 0, 0.25, 0.6411], ["Co", "4c", 0.25, 0.25, 0.25], ["O", "8h", 0, 0.0341, 0.2347], ["O", "8i", 0.2322, 0.25, 0.0129]], "relaxed_in": "r²SCAN+U (U = 2.3 eV on Co)", "starting_structure": "a calculated one from the Alexandria database"}, "values": {"filled_shells": {"Pb 6s": {"electrons_per_atom": 1.0, "centre_eV": -7.5, "lower_mark_eV": -8.1, "upper_mark_eV": -4.9}, "Pb 6p": {"electrons_per_atom": 0.9, "centre_eV": -4.02, "lower_mark_eV": -5.9, "upper_mark_eV": -2.2}, "Cd 4d": {"electrons_per_atom": 9.9, "centre_eV": -7.05, "lower_mark_eV": -7.5, "upper_mark_eV": -5.3}, "Co 3d": {"electrons_per_atom": 7.2, "centre_eV": -2.42, "lower_mark_eV": -4.8, "upper_mark_eV": -0.3}, "O 2p": {"electrons_per_atom": 5.1, "centre_eV": -2.81, "lower_mark_eV": -5.8, "upper_mark_eV": -0.9}}, "shares_within_0.3_eV_of_the_valence_band_top_percent": {"Co 3d": 53, "O 2p": 42, "Cd 4d": 1, "Pb 6p": 1, "the rest": 2}, "shares_within_0.3_eV_of_the_conduction_band_bottom_percent": {"O 2p": 30, "Pb 6s": 14, "Co 3d": 8, "the rest": 47}, "shares_of_the_highest_filled_state_percent": {"O 2p": 68, "Co 3d": 28, "Cd 4d": 1, "Pb 6p": 1, "the rest": 2}, "shares_of_the_lowest_empty_state_percent": {"O 2p": 24, "Co 3d": 14, "Pb 6s": 12, "the rest": 50}}, "ground_state": {"method": "r²SCAN+U", "program": "our DFT code", "energy_above_hull_meV_per_atom": 46, "magnetic_order": "antiferromagnetic"}, "notes_on_the_results": {"notes": ["The rest of the states lies in shells that aren't named, such as most elements' outer s, or in no orbital, as between the atoms. At the conduction-band bottom it is so large that the named shells are a poor description. Most metals' empty p shells aren't projected on, so their neighbours' counts and shares take in part of that weight.", "The remaining notes are on the crystal's structure and ground state.", "The electrons with a U may settle in several states, and this is the lowest that a search found in this cell.", "The ground state's band edges weren't searched for again with spin–orbit coupling, so its gap with that may be too wide."]}, "run_times": {"this_property": ["Our DFT code, r²SCAN+U single point with density of states (28 atoms, 100 k-points, 486-point k-mesh for the density of states, spin-polarised): 1.7 min on 16 vCPUs (Intel Xeon)."]}}